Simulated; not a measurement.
{"formula": "CdMn7O12", "space_group": "Im-3", "property": "magnetic ground state among collinear orders", "method": {"name": "r²SCAN+U (U = 1.7 eV on Mn)", "program": "dft", "known_error": "On oxides and halides with a U in our tests, it told rightly whether a magnet has a net moment or is an antiferromagnet in 158 of 184, missed measured ordered moments by 0.3 μB on average, and gave an order to 10 of 11 that really have none. Its competing phases and elements may have used one too. Put on one zero, their energies agreed within 0.13 meV per atom in nine of ten, but about one magnetic run in fifty ended in another state."}, "notes": ["The moments are spins alone, and a site's is that within a sphere whose radius is about 0.4 of its atom's shortest bond.", "A label such as Mn1 counts that element's sites, in the structure's order.", "The polarisation is averaged over about 0.1 eV."], "caution": "Some of these results are doubtful; see the notes after them.", "values": {"magnetic_order": "ferromagnetic", "kind_of_order_is_decided_in_this_method": false, "net_moment_μB_per_formula_unit": 27.0, "magnetisation_T": 1.56, "site_moments_μB": {"Mn1": 3.44, "Mn2": 3.34, "O": -0.04}, "spin_polarisation_at_fermi_level_percent": 100, "whole_band_gap_of_the_insulating_spin_eV": 3.43, "list_of_orders": [{"order": "parallel spins", "energy_meV_per_magnetic_atom": 0}, {"order": "spins opposed in 1/3 of the Mn1–Mn2 pairs at 3.20 Å and none of the Mn2–Mn2 pairs at 3.69 Å", "energy_meV_per_magnetic_atom": 23}, {"order": "spins opposed in 1/4 of the Mn1–Mn2 pairs at 3.20 Å and 1/3 of the Mn2–Mn2 pairs at 3.69 Å", "energy_meV_per_magnetic_atom": 65}, {"order": "spins opposed in all of the Mn1–Mn2 pairs at 3.20 Å and none of the Mn2–Mn2 pairs at 3.69 Å", "energy_meV_per_magnetic_atom": 84}]}, "structure": {"cell": {"a": 7.386}, "sites": [["Cd", "2a", 0, 0, 0], ["Mn", "6b", 0, 0.5, 0.5], ["Mn", "8c", 0.25, 0.25, 0.25], ["O", "24g", 0, 0.1786, 0.3097]], "relaxed_in": "r²SCAN+U (U = 1.7 eV on Mn)", "starting_structure": "a calculated one from the Materials Project"}, "ground_state": {"method": "r²SCAN+U", "program": "dft", "energy_above_hull_meV_per_atom": 30}, "notes_on_the_results": {"notes": ["By their coarse meshes of k-points, the list's energies can be several meV off.", "This is the lowest state found from nine collinear starts. The list's distances and energies, per Mn, are from rougher runs with fewer k-points, on the structure relaxed from parallel spins. With the two compared states relaxed and with the full k-points, the best other state lies 22 meV per Mn higher. The list leaves out further states, from +80 up.", "The Mn ions lie on a symmetry axis and, by a rough count from the net moment, may have their d level partly filled, and no run started from a Jahn–Teller distortion that alternates from ion to ion. So r²SCAN+U could have missed a gap that needs such a distortion, or an order of the orbitals or charges.", "The electrons with a U may settle in several states, and this is the lowest that a search found in this cell.", "The ground state's Fermi level lies about 1.0 eV above a gap of about 0.4 eV, with 3 electrons between them for every 20 atoms. It is a half-metal, with its gap in the minority spin.", "The crystal comes out as a metal with its U, which suits insulators: a U favours moments, and an order of charges or orbitals that would open a gap can be missed."]}}